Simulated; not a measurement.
{"formula": "ZnCo3O7", "space_group": "R-3", "property": "orbital make-up of the electronic states", "method": {"name": "r²SCAN+U (U = 2.3 eV on Co), with Löwdin's projections of the states", "program": "our DFT code", "known_error": "In our tests on eleven compounds of Cr to Ni, VASP's U, which acts on other orbitals than our DFT code's, gave the d states 1 to 9 points more of the valence edge, in one made the lowest empty state another band's, and moved the d states' centre up by up to 0.4 eV and the anion's p down by up to 0.6 in the five where those were compared, while another choice of orbitals often changes a share by 10 to 60% of itself."}, "notes": ["Our DFT code projects the states on free atoms' orbitals, made orthogonal by Löwdin's method, and our own script averages over energy, so counts and shares are approximate.", "A shell's centre is the mean energy of the middle 80% of its filled states, over all its element's atoms, and its marks are the means around their 10% and 90% points. Its count includes its share of the bonds, so a formally empty shell has one too.", "What a shell has below the lowest energy that is counted, as in the 2s bands of N, O and F, is left out, so its count can be short.", "In our tests against measurement (in arXiv:1505.05245 and arXiv:2007.11150), r²SCAN put the d states of Zn and Cd 1.6 to 3.2 eV too high.", "Energies are from the valence-band top, and states are counted down to −12 eV, or −17 for Zn 3d. A shell may have gaps between its marks, so its centre is a mean and needn't be a level. Weight in a distant band can pull a mark far out, and the centre too.", "The U lowers the filled states of the shell that it acts on and raises the empty ones, so these figures depend on its size.", "The shares of the highest filled and the lowest empty state are means over any states that are degenerate with them. Those within 0.3 eV can differ, since a flatter band nearby can outweigh that state.", "The rest of the states lies in shells that aren't named, such as most elements' outer s, or in no orbital, as between the atoms. Most metals' empty p shells aren't projected on, so their neighbours' counts and shares take in part of that weight.", "The remaining notes are on the crystal's structure and ground state.", "In our tests on oxides, the gap in r²SCAN with a U missed measured ones by 0.5 eV on average, and was about as often too wide as too narrow.", "r²SCAN+U can choose the wrong magnetic order, or give one to a crystal that really has none."], "caution": "The crystal's structure or ground state is in some doubt; see the notes after the results.", "values": {"filled_shells": {"Zn 3d": {"electrons_per_atom": 9.9, "centre_eV": -4.51, "lower_mark_eV": -5.8, "upper_mark_eV": -2.5}, "Co 3d": {"electrons_per_atom": 6.9, "centre_eV": -3.29, "lower_mark_eV": -5.9, "upper_mark_eV": -0.8}, "O 2p": {"electrons_per_atom": 4.9, "centre_eV": -3.0, "lower_mark_eV": -5.9, "upper_mark_eV": -0.5}}, "shares_within_0.3_eV_of_the_valence_band_top_percent": {"O 2p": 71, "Co 3d": 24, "Zn 3d": 3, "the rest": 2}, "shares_within_0.3_eV_of_the_conduction_band_bottom_percent": {"Co 3d": 80, "O 2p": 18, "the rest": 2}, "shares_of_the_highest_filled_state_percent": {"O 2p": 69, "Co 3d": 26, "Zn 3d": 4, "the rest": 1}, "shares_of_the_lowest_empty_state_percent": {"Co 3d": 83, "O 2p": 15, "the rest": 2}}, "structure": {"cell": {"a": 7.416, "c": 14.065}, "sites": [["Zn", "6c", 0, 0, 0.1285], ["Co", "18f", 0.0469, 0.242, 0.664], ["O", "6c", 0, 0, 0.2673], ["O", "18f", 0.0493, 0.2398, 0.4009], ["O", "18f", 0.0554, 0.2615, 0.9288]], "relaxed_in": "r²SCAN+U (U = 2.3 eV on Co)", "starting_structure": "a guess, made by putting other elements into another crystal's structure, and relaxing or resizing it with learned potentials"}, "ground_state": {"method": "r²SCAN+U", "program": "our DFT code", "energy_above_hull_meV_per_atom": 168, "magnetic_order": "antiferromagnetic"}, "notes_on_the_results": {"notes": ["The remaining notes are on the crystal's structure and ground state.", "In its magnetic order, a distortion strains the crystal by up to 0.3% and shifts atoms by up to 0.02 Å, which is averaged out in the structure that is given.", "The electrons with a U may settle in several states, and this is the lowest that a search found in this cell."]}, "run_times": {"this_property": ["Our DFT code, r²SCAN+U single point with density of states (22 atoms, 5×5×5 k-mesh, 10×10×10 k-mesh for the density of states, spin-polarised): 7.0 min on 16 vCPUs (AMD EPYC)."]}}